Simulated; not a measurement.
{"formula": "CrV2Se6", "space_group": "C2/m", "property": "Bader charges", "method": {"name": "r²SCAN+rVV10, with Bader's analysis of the density", "program": "our DFT code", "known_error": "In our tests on over 100 crystals, our DFT code's and VASP's mean charges of an element differed by 0.01 e in the median, and by about 0.3 e at most, in perchlorates, where our DFT code's match a calculation with all the electrons."}, "notes": ["A Bader charge is not an oxidation state: in a salt it's usually smaller, and in an alloy it also counts how the atoms share the space.", "Our own script averages the atoms' charges, and gives any maximum of the density on a bond between two like atoms of a non-metal or metalloid to those atoms.", "Electrons between the atoms, as in an electride, count as an atom's unless the density has a maximum there.", "The remaining notes are on the crystal's structure and ground state.", "Without a U, r²SCAN+rVV10 can turn an insulating sulfide or selenide with moments into a metal, as r²SCAN did GaV₄S₈ in our tests, though most such metals had no gap in HSE06 either.", "r²SCAN+rVV10 can give a metal moments that are too large, or that the real one lacks, and can choose the wrong order."], "caution": "The crystal's structure or ground state is in some doubt; see the notes after the results.", "structure": {"cell": {"a": 15.933, "b": 3.394, "c": 7.423, "beta": 111}, "sites": [["Cr", "2a", 0, 0, 0], ["V", "4i", 0.33, 0, 0.6608], ["Se", "4i", 0.166, 0, 0.09], ["Se", "4i", 0.1655, 0, 0.5808], ["Se", "4i", 0.498, 0, 0.7548]], "relaxed_in": "r²SCAN+rVV10", "starting_structure": "a calculated one from the Alexandria database"}, "values": {"mean_charges_e": {"Cr": 1.19, "V": 1.4, "Se": -0.67}, "mean_basin_volumes_Å3": {"Cr": 9.9, "V": 9.6, "Se": 26.4}}, "ground_state": {"method": "r²SCAN+rVV10", "program": "our DFT code", "energy_above_hull_meV_per_atom": 35, "magnetic_order": "antiferromagnetic", "kind_of_order_is_decided_in_this_method": false}, "notes_on_the_results": {"notes": ["The remaining notes are on the crystal's structure and ground state.", "The magnetic order is undecided, since the lowest states are too close to rank with confidence.", "Against the structure on which the magnetic orders were first compared, the lowest one's relaxation strains the crystal by up to 2.9% and shifts atoms by up to 0.05 Å."]}, "run_times": {"this_property": ["Our DFT code, r²SCAN+rVV10 single point with Bader charges (18 atoms, 300 k-points, spin-polarised): 2.0 min on 16 vCPUs (AMD EPYC)."]}}